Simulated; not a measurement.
{"series": "surface segregation, as the cover changes (dopant: Te; crystal: Ge; face: (110))", "what_changes": "the cover", "about": "These values are gathered from the members' own records, and the series may have further members that aren't given here. A pair of members is compared in the methods that have both. The methods disagree on it if two put it in opposite orders, each by more than any stated margin, and it's otherwise too close to tell if one is within that margin. Signs are counted likewise. A percentage is null where the mean size is within the margin. Agreement between methods doesn't show that they're right.", "quantities": [{"quantity": "the segregation energy from a deep layer to the lowest site in the outermost layer of the atoms that it replaces, with any cover left in place, in eV", "methods_and_checks": ["Plane-wave PAW DFT on slabs in the DFT code, with no zero-point terms. The structures were relaxed with r²SCAN+rVV10, and any other method is a single point on those. This sort of step missed our check against measurements. Against 6 measured segregation enthalpies on Si(001) and Ge(001), r²SCAN+rVV10 was off by 0.29 eV on average (53% of their mean size), and too low in 4. On the same structures the error was 0.30 eV (53%) in HSE06-D3(BJ), 0.26 eV (47%) in rev-vdW-DF2, 0.28 eV (51%) in RPBE. Of 9 differences over 0.3 eV between those cases, r²SCAN+rVV10 had the right sign in 8, and was off by 0.39 eV (72%) on average. The references are all one laboratory's, from growth that may not have reached equilibrium, and no compound was checked. RPBE has no dispersion term, so can put a state that dispersion binds, as it does a large adsorbed molecule, far too high. The methods' agreement is therefore also counted without it. "], "members": [{"member": "Cl", "note": "Its own record lists a doubt.", "r²SCAN+rVV10": -1.78, "HSE06-D3(BJ)": -1.83, "rev-vdW-DF2": -1.6, "RPBE": -1.67}, {"member": "H", "note": "Its own record lists a doubt.", "r²SCAN+rVV10": -1.3, "HSE06-D3(BJ)": -1.36, "rev-vdW-DF2": -1.14, "RPBE": -1.24}], "agreement": {"margin": 0.03, "all methods but RPBE": {"on_each_member's_sign": {"agree": 2, "disagree": 0}, "on_each_pair's_order": {"agree": 1, "disagree": 0}}, "all methods": {"on_each_member's_sign": {"agree": 2, "disagree": 0}, "on_each_pair's_order": {"agree": 1, "disagree": 0}}, "HSE06-D3(BJ) against r²SCAN+rVV10": {"on_each_member's_sign": {"agree": 2, "disagree": 0}, "on_each_pair's_order": {"agree": 1, "disagree": 0}, "mean_difference": -0.055, "mean_absolute_difference_as_percent_of_the_mean_size": 3.6, "mean_absolute_difference_in_changes_between_members_as_percent_of_their_mean_size": 2.1}, "rev-vdW-DF2 against r²SCAN+rVV10": {"on_each_member's_sign": {"agree": 2, "disagree": 0}, "on_each_pair's_order": {"agree": 1, "disagree": 0}, "mean_difference": 0.17, "mean_absolute_difference_as_percent_of_the_mean_size": 11.0, "mean_absolute_difference_in_changes_between_members_as_percent_of_their_mean_size": 4.2}, "RPBE against r²SCAN+rVV10": {"on_each_member's_sign": {"agree": 2, "disagree": 0}, "on_each_pair's_order": {"agree": 1, "disagree": 0}, "mean_difference": 0.085, "mean_absolute_difference_as_percent_of_the_mean_size": 5.5, "mean_absolute_difference_in_changes_between_members_as_percent_of_their_mean_size": 10.4}}}, {"quantity": "the segregation energy from a deep layer to the lowest site in the second outermost layer of the atoms that it replaces, with any cover left in place, in eV", "methods_and_checks": ["Plane-wave PAW DFT on slabs in the DFT code, with no zero-point terms. The structures were relaxed with r²SCAN+rVV10, and any other method is a single point on those. This sort of step missed our check against measurements. Against 6 measured segregation enthalpies on Si(001) and Ge(001), r²SCAN+rVV10 was off by 0.29 eV on average (53% of their mean size), and too low in 4. On the same structures the error was 0.30 eV (53%) in HSE06-D3(BJ), 0.26 eV (47%) in rev-vdW-DF2, 0.28 eV (51%) in RPBE. Of 9 differences over 0.3 eV between those cases, r²SCAN+rVV10 had the right sign in 8, and was off by 0.39 eV (72%) on average. The references are all one laboratory's, from growth that may not have reached equilibrium, and no compound was checked. RPBE has no dispersion term, so can put a state that dispersion binds, as it does a large adsorbed molecule, far too high. The methods' agreement is therefore also counted without it. "], "members": [{"member": "Cl", "note": "Its own record lists a doubt.", "r²SCAN+rVV10": -1.42, "HSE06-D3(BJ)": -1.53, "rev-vdW-DF2": -1.53, "RPBE": -1.53}, {"member": "H", "note": "Its own record lists a doubt.", "r²SCAN+rVV10": -0.98, "HSE06-D3(BJ)": -1.06, "rev-vdW-DF2": -0.93, "RPBE": -1.05}], "agreement": {"margin": 0.03, "all methods but RPBE": {"on_each_member's_sign": {"agree": 2, "disagree": 0}, "on_each_pair's_order": {"agree": 1, "disagree": 0}}, "all methods": {"on_each_member's_sign": {"agree": 2, "disagree": 0}, "on_each_pair's_order": {"agree": 1, "disagree": 0}}, "HSE06-D3(BJ) against r²SCAN+rVV10": {"on_each_member's_sign": {"agree": 2, "disagree": 0}, "on_each_pair's_order": {"agree": 1, "disagree": 0}, "mean_difference": -0.095, "mean_absolute_difference_as_percent_of_the_mean_size": 7.9, "mean_absolute_difference_in_changes_between_members_as_percent_of_their_mean_size": 6.8}, "rev-vdW-DF2 against r²SCAN+rVV10": {"on_each_member's_sign": {"agree": 2, "disagree": 0}, "on_each_pair's_order": {"agree": 1, "disagree": 0}, "mean_difference": -0.03, "mean_absolute_difference_as_percent_of_the_mean_size": 6.7, "mean_absolute_difference_in_changes_between_members_as_percent_of_their_mean_size": 36.4}, "RPBE against r²SCAN+rVV10": {"on_each_member's_sign": {"agree": 2, "disagree": 0}, "on_each_pair's_order": {"agree": 1, "disagree": 0}, "mean_difference": -0.09, "mean_absolute_difference_as_percent_of_the_mean_size": 7.5, "mean_absolute_difference_in_changes_between_members_as_percent_of_their_mean_size": 9.1}}}, {"quantity": "the segregation energy from a deep layer to a bare top site, whose covering atom goes to the gas as half a molecule, in eV", "methods_and_checks": ["Plane-wave PAW DFT on slabs in the DFT code, with no zero-point terms. The structures were relaxed with r²SCAN+rVV10, and any other method is a single point on those. This sort of step missed our check against measurements. Against 6 measured segregation enthalpies on Si(001) and Ge(001), r²SCAN+rVV10 was off by 0.29 eV on average (53% of their mean size), and too low in 4. On the same structures the error was 0.30 eV (53%) in HSE06-D3(BJ), 0.26 eV (47%) in rev-vdW-DF2, 0.28 eV (51%) in RPBE. Of 9 differences over 0.3 eV between those cases, r²SCAN+rVV10 had the right sign in 8, and was off by 0.39 eV (72%) on average. The references are all one laboratory's, from growth that may not have reached equilibrium, and no compound was checked. RPBE has no dispersion term, so can put a state that dispersion binds, as it does a large adsorbed molecule, far too high. The methods' agreement is therefore also counted without it. "], "members": [{"member": "Cl", "note": "Its own record lists a doubt. The program warned of one of its states in HSE06-D3(BJ).", "r²SCAN+rVV10": -0.51, "HSE06-D3(BJ)": -0.51, "rev-vdW-DF2": -0.62, "RPBE": -1.12}, {"member": "H", "note": "Its own record lists a doubt.", "r²SCAN+rVV10": -1.75, "HSE06-D3(BJ)": -1.77, "rev-vdW-DF2": -1.53, "RPBE": -1.73}], "agreement": {"margin": 0.03, "all methods but RPBE": {"on_each_member's_sign": {"agree": 2, "disagree": 0}, "on_each_pair's_order": {"agree": 1, "disagree": 0}}, "all methods": {"on_each_member's_sign": {"agree": 2, "disagree": 0}, "on_each_pair's_order": {"agree": 1, "disagree": 0}}, "HSE06-D3(BJ) against r²SCAN+rVV10": {"on_each_member's_sign": {"agree": 2, "disagree": 0}, "on_each_pair's_order": {"agree": 1, "disagree": 0}, "mean_difference": -0.01, "mean_absolute_difference_as_percent_of_the_mean_size": 0.9, "mean_absolute_difference_in_changes_between_members_as_percent_of_their_mean_size": 1.6}, "rev-vdW-DF2 against r²SCAN+rVV10": {"on_each_member's_sign": {"agree": 2, "disagree": 0}, "on_each_pair's_order": {"agree": 1, "disagree": 0}, "mean_difference": 0.055, "mean_absolute_difference_as_percent_of_the_mean_size": 14.6, "mean_absolute_difference_in_changes_between_members_as_percent_of_their_mean_size": 26.6}, "RPBE against r²SCAN+rVV10": {"on_each_member's_sign": {"agree": 2, "disagree": 0}, "on_each_pair's_order": {"agree": 1, "disagree": 0}, "mean_difference": -0.295, "mean_absolute_difference_as_percent_of_the_mean_size": 27.9, "mean_absolute_difference_in_changes_between_members_as_percent_of_their_mean_size": 50.8}}}]}